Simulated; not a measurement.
{"formula": "BaWF7", "space_group": "P2_1/m", "property": "infrared spectrum", "method": {"name": "r²SCAN+U (U = 3 eV on W), from the harmonic vibrations at Γ and the Born charges, with those charges from Berry phases, and with the electronic permittivity in HSE06", "program": "dft", "known_error": "In our tests of r²SCAN on 200 measured infrared and Raman lines of 41 crystals, half of the frequencies were within 1.6% and nine in ten within 7%, soft ones worst, but no intensity was compared with a measurement; none of those tests was on a magnet."}, "notes": ["In our tests HSE06's electronic permittivity was 5% below the measured one in MnO, and 7 to 25% below PBEsol+U's in four oxides.", "By symmetry, the optical modes are 16Ag + 11Bg, seen in Raman spectra alone; and 10Au + 14Bu, seen in infrared spectra alone.", "Only a few kinds of bond are examined in naming a mode's motion, so it may also stretch others.", "The lines are at their harmonic, transverse frequencies, and a negative one is imaginary. Stability away from Γ wasn't calculated. Intensities are areas, averaged over directions and for a mole of the formula as it's written. A relative one has the largest as 100, and is null where symmetry forbids the line. Brackets give the direction of the field that is absorbed. Only the main shares of the kinetic energy are given.", "The values leave out spin–orbit coupling.", "The remaining notes are on the crystal's structure and ground state.", "The gap in r²SCAN+U may be too narrow, but a U on Mo or W can also open a gap in a crystal that is really a metal.", "The magnetic orders were compared without spin–orbit coupling, which is strong on W, and can change which is lowest.", "r²SCAN+U can choose the wrong magnetic order, or give one to a crystal that really has none.", "A U can give moments to a compound with one d electron that really has none, as it does the metal SrVO₃, and VO₂, whose ions really pair."], "caution": "Some of these results are doubtful; see the notes after them.", "structure": {"cell": {"a": 5.029, "b": 7.491, "c": 6.912, "beta": 94.13}, "sites": [["Ba", "2e", 0.0339, 0.25, 0.2986], ["W", "2e", 0.4561, 0.25, 0.7751], ["F", "2e", 0.1499, 0.25, 0.9326], ["F", "2e", 0.5799, 0.25, 0.5104], ["F", "2e", 0.6128, 0.25, 0.0441], ["F", "4f", 0.2013, 0.0799, 0.6434], ["F", "4f", 0.321, 0.5421, 0.2064]], "relaxed_in": "r²SCAN+U (U = 3 eV on W)", "starting_structure": "a guess, made by putting other elements into another crystal's structure, and relaxing or resizing it with learned potentials"}, "values": {"infrared_active_lines": 24, "strongest_line_cm-1": null, "as_calculated_for_the_unstable_structure": {"strongest_line_cm-1": 552, "its_intensity_km_per_mol": 446, "total_intensity_km_per_mol": 2443, "highest_polar_longitudinal_frequency_cm-1": 656, "lines": [{"frequency_cm-1": -64, "symmetry": "Au (∥ b)", "relative_intensity": 0, "raman_active": false, "kinetic_energy": "F 95%", "motion": "bends WF₇ groups"}, {"frequency_cm-1": -59, "symmetry": "Bg", "relative_intensity": null, "raman_active": true, "kinetic_energy": "F 100%", "motion": "bends WF₇ groups"}, {"frequency_cm-1": 47, "symmetry": "Ag", "relative_intensity": null, "raman_active": true, "kinetic_energy": "W 44%, Ba 29%, F 27%", "motion": "shifts WF₇ groups"}, {"frequency_cm-1": 56, "symmetry": "Bg", "relative_intensity": null, "raman_active": true, "kinetic_energy": "F 55%, W 30%"}, {"frequency_cm-1": 66, "symmetry": "Ag", "relative_intensity": null, "raman_active": true, "kinetic_energy": "W 51%, F 39%", "motion": "shifts WF₇ groups"}, {"frequency_cm-1": 66, "symmetry": "Bg", "relative_intensity": null, "raman_active": true, "kinetic_energy": "F 60%, Ba 22%, W 17%"}, {"frequency_cm-1": 72, "symmetry": "Bu (⊥ b)", "relative_intensity": 6, "raman_active": false, "kinetic_energy": "F 72%, Ba 23%", "motion": "turns WF₇ groups"}, {"frequency_cm-1": 75, "symmetry": "Ag", "relative_intensity": null, "raman_active": true, "kinetic_energy": "Ba 58%, F 35%"}, {"frequency_cm-1": 77, "symmetry": "Au (∥ b)", "relative_intensity": 11, "raman_active": false, "kinetic_energy": "F 77%, Ba 21%", "motion": "turns WF₇ groups"}, {"frequency_cm-1": 86, "symmetry": "Ag", "relative_intensity": null, "raman_active": true, "kinetic_energy": "Ba 56%, F 39%"}, {"frequency_cm-1": 97, "symmetry": "Bu (⊥ b)", "relative_intensity": 22, "raman_active": false, "kinetic_energy": "Ba 65%, F 22%"}, {"frequency_cm-1": 103, "symmetry": "Ag", "relative_intensity": null, "raman_active": true, "kinetic_energy": "F 99%", "motion": "bends WF₇ groups"}, {"frequency_cm-1": 106, "symmetry": "Au (∥ b)", "relative_intensity": 1, "raman_active": false, "kinetic_energy": "F 99%", "motion": "turns WF₇ groups"}, {"frequency_cm-1": 113, "symmetry": "Bg", "relative_intensity": null, "raman_active": true, "kinetic_energy": "Ba 53%, F 35%"}, {"frequency_cm-1": 118, "symmetry": "Bg", "relative_intensity": null, "raman_active": true, "kinetic_energy": "F 87%", "motion": "turns WF₇ groups"}, {"frequency_cm-1": 122, "symmetry": "Au (∥ b)", "relative_intensity": 15, "raman_active": false, "kinetic_energy": "F 46%, Ba 43%"}, {"frequency_cm-1": 136, "symmetry": "Bu (⊥ b)", "relative_intensity": 8, "raman_active": false, "kinetic_energy": "F 73%, Ba 20%", "motion": "bends WF₇ groups"}, {"frequency_cm-1": 150, "symmetry": "Ag", "relative_intensity": null, "raman_active": true, "kinetic_energy": "F 46%, Ba 44%"}, {"frequency_cm-1": 151, "symmetry": "Bu (⊥ b)", "relative_intensity": 15, "raman_active": false, "kinetic_energy": "F 64%, Ba 29%"}, {"frequency_cm-1": 193, "symmetry": "Au (∥ b)", "relative_intensity": 20, "raman_active": false, "kinetic_energy": "F 81%, W 18%", "motion": "bends WF₇ groups"}, {"frequency_cm-1": 217, "symmetry": "Bg", "relative_intensity": null, "raman_active": true, "kinetic_energy": "F 93%", "motion": "bends WF₇ groups"}, {"frequency_cm-1": 243, "symmetry": "Bg", "relative_intensity": null, "raman_active": true, "kinetic_energy": "F 100%", "motion": "bends WF₇ groups"}, {"frequency_cm-1": 253, "symmetry": "Au (∥ b)", "relative_intensity": 2, "raman_active": false, "kinetic_energy": "F 99%", "motion": "bends WF₇ groups"}, {"frequency_cm-1": 266, "symmetry": "Ag", "relative_intensity": null, "raman_active": true, "kinetic_energy": "F 91%", "motion": "bends WF₇ groups"}, {"frequency_cm-1": 269, "symmetry": "Bu (⊥ b)", "relative_intensity": 14, "raman_active": false, "kinetic_energy": "F 81%, W 19%", "motion": "bends WF₇ groups"}, {"frequency_cm-1": 284, "symmetry": "Ag", "relative_intensity": null, "raman_active": true, "kinetic_energy": "F 86%", "motion": "bends WF₇ groups"}, {"frequency_cm-1": 289, "symmetry": "Bu (⊥ b)", "relative_intensity": 21, "raman_active": false, "kinetic_energy": "F 76%, W 23%", "motion": "bends WF₇ groups"}, {"frequency_cm-1": 304, "symmetry": "Au (∥ b)", "relative_intensity": 5, "raman_active": false, "kinetic_energy": "F 90%", "motion": "bends WF₇ groups"}, {"frequency_cm-1": 307, "symmetry": "Bg", "relative_intensity": null, "raman_active": true, "kinetic_energy": "F 96%", "motion": "bends WF₇ groups"}, {"frequency_cm-1": 314, "symmetry": "Bu (⊥ b)", "relative_intensity": 21, "raman_active": false, "kinetic_energy": "F 84%, W 16%", "motion": "bends WF₇ groups"}, {"frequency_cm-1": 316, "symmetry": "Ag", "relative_intensity": null, "raman_active": true, "kinetic_energy": "F 92%", "motion": "bends WF₇ groups"}, {"frequency_cm-1": 318, "symmetry": "Au (∥ b)", "relative_intensity": 0, "raman_active": false, "kinetic_energy": "F 98%", "motion": "bends WF₇ groups"}, {"frequency_cm-1": 322, "symmetry": "Ag", "relative_intensity": null, "raman_active": true, "kinetic_energy": "F 78%, W 21%", "motion": "bends WF₇ groups"}, {"frequency_cm-1": 326, "symmetry": "Bg", "relative_intensity": null, "raman_active": true, "kinetic_energy": "F 91%", "motion": "bends WF₇ groups"}, {"frequency_cm-1": 330, "symmetry": "Bu (⊥ b)", "relative_intensity": 3, "raman_active": false, "kinetic_energy": "F 99%", "motion": "bends WF₇ groups"}, {"frequency_cm-1": 386, "symmetry": "Bu (⊥ b)", "relative_intensity": 4, "raman_active": false, "kinetic_energy": "F 98%", "motion": "bends WF₇ groups"}, {"frequency_cm-1": 388, "symmetry": "Ag", "relative_intensity": null, "raman_active": true, "kinetic_energy": "F 99%", "motion": "bends WF₇ groups"}, {"frequency_cm-1": 432, "symmetry": "Bu (⊥ b)", "relative_intensity": 4, "raman_active": false, "kinetic_energy": "F 100%", "motion": "stretches W–F antisymmetrically"}, {"frequency_cm-1": 435, "symmetry": "Au (∥ b)", "relative_intensity": 27, "raman_active": false, "kinetic_energy": "F 97%", "motion": "stretches W–F antisymmetrically"}, {"frequency_cm-1": 436, "symmetry": "Ag", "relative_intensity": null, "raman_active": true, "kinetic_energy": "F 99%", "motion": "stretches W–F antisymmetrically"}, {"frequency_cm-1": 458, "symmetry": "Bg", "relative_intensity": null, "raman_active": true, "kinetic_energy": "F 98%", "motion": "stretches W–F antisymmetrically"}, {"frequency_cm-1": 486, "symmetry": "Ag", "relative_intensity": null, "raman_active": true, "kinetic_energy": "F 97%", "motion": "stretches W–F antisymmetrically"}, {"frequency_cm-1": 499, "symmetry": "Bu (⊥ b)", "relative_intensity": 88, "raman_active": false, "kinetic_energy": "F 89%", "motion": "stretches W–F antisymmetrically"}, {"frequency_cm-1": 507, "symmetry": "Bu (⊥ b)", "relative_intensity": 90, "raman_active": false, "kinetic_energy": "F 91%", "motion": "stretches W–F antisymmetrically"}, {"frequency_cm-1": 521, "symmetry": "Ag", "relative_intensity": null, "raman_active": true, "kinetic_energy": "F 84%, W 16%", "motion": "stretches W–F antisymmetrically"}, {"frequency_cm-1": 542, "symmetry": "Ag", "relative_intensity": null, "raman_active": true, "kinetic_energy": "F 89%", "motion": "stretches W–F antisymmetrically"}, {"frequency_cm-1": 552, "symmetry": "Au (∥ b)", "relative_intensity": 100, "raman_active": false, "kinetic_energy": "F 89%", "motion": "stretches W–F antisymmetrically"}, {"frequency_cm-1": 563, "symmetry": "Bu (⊥ b)", "relative_intensity": 66, "raman_active": false, "kinetic_energy": "F 92%", "motion": "stretches W–F antisymmetrically"}, {"frequency_cm-1": 566, "symmetry": "Bg", "relative_intensity": null, "raman_active": true, "kinetic_energy": "F 85%", "motion": "stretches W–F antisymmetrically"}, {"frequency_cm-1": 647, "symmetry": "Bu (⊥ b)", "relative_intensity": 5, "raman_active": false, "kinetic_energy": "F 100%", "motion": "stretches W–F symmetrically"}, {"frequency_cm-1": 649, "symmetry": "Ag", "relative_intensity": null, "raman_active": true, "kinetic_energy": "F 100%", "motion": "stretches W–F symmetrically"}]}}, "ground_state": {"method": "r²SCAN+U", "program": "dft", "energy_above_hull_meV_per_atom": 0, "magnetic_order": "ferromagnetic", "kind_of_order_is_decided_in_this_method": false}, "notes_on_the_results": {"notes": ["The second strongest line, at 507 cm⁻¹, is 90% as strong as the strongest, so a small error could make them change places. No line or strength counts as a value, since the structure is unstable.", "The Born charges, as means over directions and each element's atoms, are 2.90 for Ba, 4.93 for W and −1.12 for F. A line's dipole needn't follow from the mean Born charges, since their principal values run from −2.17 to −0.45 for F.", "An imaginary frequency means that in r²SCAN+U the crystal would distort along that vibration. Moving the atoms along the vibration at 64i cm⁻¹ would lower the space group to P2_1.", "The remaining notes are on the crystal's structure and ground state.", "Learned potentials relaxed some other structures of this formula and put them higher, and DFT didn't calculate them, so one may still be lower.", "The magnetic order is undecided, since the lowest states are too close to rank with confidence.", "The gap depends on the order: in r²SCAN+U and on the same k-points, another state, with opposed spins and no net moment, has a gap that is 0.07 eV wider."]}, "run_times": {"this_property": ["r²SCAN+U finite-difference Γ-point phonons with their ground state (18 atoms, 60 k-points, spin-polarised): 23 min on 16 vCPUs (Intel Xeon).", "r²SCAN+U single point with Berry-phase polarisation, 33 runs (18 atoms, 120 k-points, spin-polarised): 15 to 92 s each on 16 vCPUs, summing to 20 min.", "HSE06 single point (18 atoms, 20 k-points, spin-polarised): 3.4 min on 16 vCPUs (Intel Xeon).", "HSE06 DFPT permittivity and Born charges with their ground state (18 atoms, 20 k-points, further k-points of its own for the field's response, spin-polarised): 11 min on 32 vCPUs (Intel Xeon).", "Together these used 18 vCPU-hours."]}}